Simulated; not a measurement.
{"formula": "Co2Ni", "space_group": "Pnma", "property": "band gap", "method": {"name": "HSE06, without phonons or spin–orbit coupling", "program": "dft", "known_error": "In our tests HSE06 closed several narrow gaps, of up to 0.3 eV, and an optical one of 0.75 eV. A zero can also be false where the real crystal has a lower symmetry."}, "notes": ["The remaining notes are on the crystal's structure and ground state.", "r²SCAN puts the magnetic metals Cr, Fe and Co too low in energy beside many of their compounds, so one that has been made can seem unstable, most of all where that element is among its competing phases.", "r²SCAN can give a metal moments that are too large, or that the real one lacks, and can choose the wrong order."], "structure": {"cell": {"a": 4.923, "b": 3.527, "c": 7.378}, "sites": [["Co", "4c", 0.1245, 0.25, 0.0847], ["Co", "4c", 0.1238, 0.25, 0.7532], ["Ni", "4c", 0.1234, 0.25, 0.419]], "relaxed_in": "r²SCAN", "starting_structure": "a calculated one from the Alexandria database"}, "values": {"band_gap_eV": 0.0}, "ground_state": {"method": "r²SCAN", "program": "dft", "energy_above_hull_meV_per_atom": 23, "band_gap_eV": 0.0, "magnetic_order": "ferromagnetic"}, "notes_on_the_results": {"notes": ["Neither spin has a gap at the Fermi level in HSE06.", "HSE06's result is from a start with a U on the d or f orbitals (but none in the result), which ends 67 meV per atom below the usual start, with no atom moved.", "The remaining notes are on the crystal's structure and ground state.", "Another structure of this formula, one from Alexandria in space group Cmcm, lies 8 meV per atom below the crystal."]}, "run_times": {"this_property": ["HSE06 single point with band energies, 2 runs (12 atoms, 128 k-points, bands at 9 k-points, spin-polarised): 1.8 to 1.9 min each on 16 vCPUs (AMD EPYC).", "HSE06 single point (12 atoms, 128 k-points, spin-polarised): 76 s on 16 vCPUs (AMD EPYC).", "Together these used 81 vCPU-minutes."]}}